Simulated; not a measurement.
{"formula": "RbLiYI5", "space_group": "C2/c", "property": "electric field gradients and quadrupole couplings", "method": {"name": "r²SCAN+rVV10", "program": "dft", "known_error": "In our tests on 74 crystals, 83 quadrupole couplings of various elements lay typically 10% from the measured ones, and within 25% four times in five, though small ones can be far off."}, "notes": ["The gradients are for atoms at rest. Vzz is the tensor's principal value of largest size. A coupling is the size of eQVzz/h, for the isotope's tabulated quadrupole moment Q (Stone, IAEA, INDC(NDS)-0833, 2021). A site's number counts its element's sites in the structure's order.", "Spin–orbit coupling is left out, which can move the gradients at and beside I. In our tests it moved some heavy elements' by next to nothing, and Bi's in Bi₂Se₃ by over half.", "The remaining notes are on the crystal's structure and ground state.", "The gap of a halide in r²SCAN+rVV10 is typically 25 to 35% too narrow, by our tests.", "With spin–orbit coupling a gap in r²SCAN+rVV10 is usually too narrow, so it needn't be nearer the real one than the gap without."], "values": {"sites": {"Rb": {"Vzz_1e21_V_per_m2": 3.55, "asymmetry": 0.7, "isotope": "87Rb", "quadrupole_coupling_size_MHz": 11.5, "highest_NQR_line_MHz": 6.18}, "Li": {"Vzz_1e21_V_per_m2": -0.022, "asymmetry": 0.65, "isotope": "7Li", "quadrupole_coupling_size_MHz": 0.022, "highest_NQR_line_MHz": 0.012}, "Y": {"Vzz_1e21_V_per_m2": 2.15, "asymmetry": 0.66}, "I1": {"Vzz_1e21_V_per_m2": 19.9, "asymmetry": 0.65, "Vzz_axis": "along c", "isotope": "127I", "quadrupole_coupling_size_MHz": 331, "highest_NQR_line_MHz": 92.8}, "I2": {"Vzz_1e21_V_per_m2": 15.9, "asymmetry": 0.11, "Vzz_axis": "towards a neighbouring Y", "isotope": "127I", "quadrupole_coupling_size_MHz": 264, "highest_NQR_line_MHz": 79.0}, "I3": {"Vzz_1e21_V_per_m2": 16.3, "asymmetry": 0.48, "Vzz_axis": "towards a neighbouring Y", "isotope": "127I", "quadrupole_coupling_size_MHz": 271, "highest_NQR_line_MHz": 78.0}}}, "structure": {"cell": {"a": 9.769, "b": 13.352, "c": 11.028, "beta": 110.32}, "sites": [["Rb", "4e", 0, 0.3668, 0.25], ["Li", "4e", 0, 0.6859, 0.25], ["Y", "4a", 0, 0, 0], ["I", "4e", 0, 0.092, 0.25], ["I", "8f", 0.1243, 0.199, 0.6148], ["I", "8f", 0.193, 0.4241, 0.9553]], "relaxed_in": "r²SCAN+rVV10", "starting_structure": "a calculated one from the Alexandria database"}, "ground_state": {"method": "r²SCAN+rVV10", "program": "dft", "energy_above_hull_meV_per_atom": 38, "magnetic_order": "none"}, "notes_on_the_results": {"notes": ["By Löwdin's projections, I1's p orbital along the axis of Vzz holds 1.69 electrons, and the two across it 1.85 each on average; I2's p orbital along the axis of Vzz holds 1.76 electrons, and the two across it 1.89 each on average; I3's p orbital along the axis of Vzz holds 1.76 electrons, and the two across it 1.89 each on average. These counts move charge from anions to cations, so they compare only between sites with like neighbours, and to about 0.03 electron. In our tests an imbalance of under 0.2 electron followed the gradient poorly."]}, "run_times": {"this_property": ["r²SCAN+rVV10 single point with electric field gradients (16 atoms, 63 k-points): 21 s on 16 vCPUs (Intel Xeon).", "r²SCAN+rVV10 single point (16 atoms, 63 k-points): 22 s on 16 vCPUs (Intel Xeon).", "Together these used 11 vCPU-minutes."]}}